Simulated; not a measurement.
{"formula": "Ba3MgGe2", "space_group": "Ibam", "property": "phonon spectrum", "method": {"name": "harmonic phonons by finite displacements in r²SCAN", "program": "The DFT code for the forces and phonopy 4.13 for the interpolation, with our own scripts for the force constants and sums", "known_error": "In our tests of r²SCAN on insulators without moments, the highest optical frequency at Γ, without any longitudinal shift, was typically 1.3% from the measured one (91 crystals) and the entropy at 298 K 1.2% (62), with nine in ten within about 6 and 4%, but one soft polar mode was 30% too low."}, "notes": ["The force constants are from frozen waves at 5 distinct wavevectors, on a superlattice that is at least 14 Å across.", "The sums over the modes are given whether or not the crystal survives to each temperature, and leave out anharmonicity and thermal expansion.", "An instability between the calculated wavevectors could be missed, as could a weak one to a uniform strain.", "The Debye temperature is that of a Debye spectrum with the same mean frequency, and can lie far from the usual one, which rests on the sound waves.", "The dispersion's lines are in the reciprocal axes of the conventional cell, and run from Γ up to the wave that doubles the primitive cell. A point with * is interpolated, which is least sure for the lowest branches, and can make a real mode imaginary. Without the LO–TO splitting, its longitudinal modes may be too low at ζ = 0, and any interpolated point is less sure.", "Wavevectors q are in the reciprocal axes of the conventional cell. After ≡ comes the shortest equivalent one."], "caution": "Some of these results are doubtful; see the notes after them.", "values": {"has_imaginary_modes": false, "highest_frequency_cm-1": 217, "optical_frequencies_at_gamma_cm-1": [42, 48, 52, 52, 55, 59, 62, 68, 68, 71, 84, 84, 86, 87, 94, 99, 109, 110, 113, 114, 115, 121, 124, 130, 141, 143, 146, 169, 177, 197, 202, 205, 214], "frequencies_at_zone_boundary_cm-1": {"q = (1/2, 1/2, 0)": [25, 35, 37, 40, 47, 50, 50, 55, 60, 66, 66, 71, 72, 77, 82, 83, 96, 97, 97, 109, 112, 114, 117, 118, 118, 123, 137, 141, 144, 146, 169, 175, 202, 205, 210, 214], "q = (0, 0, 1) ≡ (0, 1, 0)": [32, 34, 37, 41, 46, 52, 59, 61, 64, 66, 66, 68, 68, 82, 82, 84, 87, 96, 100, 103, 104, 107, 108, 111, 123, 129, 138, 144, 145, 150, 169, 176, 202, 203, 207, 217], "q = (0, 1/2, 1/2)": [37, 37, 43, 43, 50, 50, 59, 59, 64, 64, 71, 71, 76, 76, 86, 86, 88, 88, 108, 108, 109, 109, 114, 114, 126, 126, 135, 135, 142, 142, 188, 188, 195, 195, 209, 209], "q = (1/2, 0, 1/2)": [42, 42, 45, 45, 48, 48, 56, 56, 58, 58, 69, 69, 74, 74, 84, 84, 92, 92, 106, 106, 113, 113, 119, 119, 124, 124, 140, 140, 140, 140, 186, 186, 191, 191, 213, 213]}, "dispersion_cm-1": {"(ζ, 0, 0)": {"ζ = 0": [0, 0, 0, 42, 48, 52, 52, 55, 59, 62, 67, 68, 71, 84, 84, 86, 87, 94, 99, 109, 110, 113, 114, 115, 121, 124, 130, 141, 143, 146, 169, 177, 197, 202, 205, 214], "ζ = 1/2*": [24, 35, 38, 42, 47, 49, 51, 55, 60, 66, 67, 70, 71, 74, 82, 87, 95, 96, 97, 111, 113, 113, 114, 118, 118, 124, 137, 140, 144, 147, 170, 175, 202, 206, 210, 214], "ζ = 1": [32, 34, 37, 41, 46, 52, 59, 61, 64, 66, 66, 68, 68, 82, 82, 84, 87, 96, 100, 103, 104, 107, 108, 111, 123, 129, 138, 144, 145, 150, 169, 176, 202, 203, 207, 217]}, "(0, ζ, 0)": {"ζ = 0": [0, 0, 0, 42, 48, 52, 52, 55, 59, 62, 67, 68, 71, 84, 84, 86, 87, 94, 99, 109, 110, 113, 114, 115, 121, 124, 130, 141, 143, 146, 169, 177, 197, 202, 205, 214], "ζ = 1/2*": [16, 21, 32, 44, 45, 51, 55, 58, 61, 63, 64, 67, 74, 81, 82, 86, 88, 95, 99, 108, 108, 108, 109, 115, 122, 129, 131, 143, 144, 147, 169, 177, 200, 202, 206, 215], "ζ = 1": [32, 34, 37, 41, 46, 52, 59, 61, 64, 66, 66, 68, 68, 82, 82, 84, 87, 96, 100, 103, 104, 107, 108, 111, 123, 129, 138, 144, 145, 150, 169, 176, 202, 203, 207, 217]}, "(0, 0, ζ)": {"ζ = 0": [0, 0, 0, 42, 48, 52, 52, 55, 59, 62, 67, 68, 71, 84, 84, 86, 87, 94, 99, 109, 110, 113, 114, 115, 121, 124, 130, 141, 143, 146, 169, 177, 197, 202, 205, 214], "ζ = 1/2*": [36, 40, 41, 44, 49, 50, 59, 61, 61, 64, 67, 73, 76, 81, 82, 88, 88, 90, 103, 109, 110, 111, 113, 116, 122, 130, 133, 138, 141, 142, 188, 189, 193, 196, 209, 210], "ζ = 1": [32, 34, 37, 41, 46, 52, 59, 61, 64, 66, 66, 68, 68, 82, 82, 84, 87, 96, 100, 103, 104, 107, 108, 111, 123, 129, 138, 144, 145, 150, 169, 176, 202, 203, 207, 217]}}, "density_of_states": {"bin_width_cm-1": 20, "percent_of_modes": [0, 6, 17, 17, 11, 16, 10, 7, 3, 5, 8]}, "mean_frequency_cm-1": 105, "mean_frequency_by_element_cm-1": {"Ba": 73, "Mg": 186, "Ge": 112}, "debye_temperature_of_the_mean_frequency_K": 201, "widest_gap_cm-1": 19, "branch_groups": [{"branches": 30, "range_cm-1": [0, 150], "kinetic_energy_percent": {"Ba": 59, "Ge": 39}}, {"branches": 6, "range_cm-1": [169, 217], "kinetic_energy_percent": {"Mg": 91}}], "zero_point_energy_meV_per_atom": 19.5, "vibrational_free_energy_meV_per_atom": {"50 K": 18, "100 K": 10, "200 K": -20, "298 K": -62, "600 K": -234, "1000 K": -523}, "vibrational_entropy_J_per_K_mol_atoms": {"50 K": 8.8, "100 K": 20.6, "200 K": 36.0, "298 K": 45.6, "600 K": 62.8, "1000 K": 75.5}, "isochoric_heat_capacity_J_per_K_mol_atoms": {"50 K": 13.3, "100 K": 20.3, "200 K": 23.6, "298 K": 24.3, "600 K": 24.8, "1000 K": 24.9}, "isochoric_specific_heat_at_298_K_J_per_g_K": 0.251, "mean_on_site_force_constant_N_per_m": {"Ba": 51, "Mg": 51, "Ge": 58}, "rms_displacement_along_one_axis_at_298_K_Å": {"Ba": 0.133, "Mg": 0.125, "Ge": 0.121}, "rms_displacement_along_one_axis_at_0_K_Å": {"Ba": 0.045, "Mg": 0.064, "Ge": 0.049}, "rms_displacement_by_axis_at_298_K_Å": {"Ba": {"a": 0.129, "b": 0.134, "c": 0.135}, "Mg": {"a": 0.128, "b": 0.116, "c": 0.131}, "Ge": {"a": 0.116, "b": 0.124, "c": 0.124}}}, "structure": {"cell": {"a": 7.838, "b": 15.394, "c": 7.002}, "sites": [["Ba", "4a", 0, 0, 0.25], ["Ba", "8j", 0.1869, 0.3193, 0], ["Mg", "4b", 0.5, 0, 0.25], ["Ge", "8j", 0.2081, 0.6077, 0]], "relaxed_in": "r²SCAN", "starting_structure": "a calculated one from the Alexandria database"}, "ground_state": {"method": "r²SCAN", "program": "dft", "energy_above_hull_meV_per_atom": 74, "magnetic_order": "none"}, "notes_on_the_results": {"notes": ["With so small a gap the electrons are smeared by 0.15 eV, as a metal's are, which can put some of them across it.", "The band gap in r²SCAN is too small for Born charges, so the LO–TO splitting is left out near Γ, and the top of each band of modes may be too low. So may the highest frequency, and any gap between the bands may be too wide or not be real.", "The zone's boundary is listed only where a wave doubles the cell. The softest mode there has 86% of its kinetic energy on Ba and 14% on Ge. Ba moves furthest.", "The remaining notes are on the crystal's structure and ground state.", "In r²SCAN, a gap as narrow as this crystal's is often half the real one, or less."]}, "run_times": {"this_property": ["r²SCAN single point (12 atoms, 192 k-points): 63 s on 4 vCPUs (Intel Xeon).", "r²SCAN single point, 48 runs: from 32 s (12 atoms, 192 k-points) to 3.6 min (24 atoms, 96 k-points) on 16 vCPUs, summing to 79 min.", "phonopy, phonon spectrum and thermal properties from given force constants (12 atoms): 2 s on 4 vCPUs (Intel Xeon).", "phonopy, phonon density of states from given force constants (12 atoms): 2 s on 4 vCPUs (Intel Xeon).", "phonopy, phonon dispersion from given force constants (12 atoms): 1 s on 4 vCPUs (Intel Xeon).", "Together these used 21 vCPU-hours."]}}